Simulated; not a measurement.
{"formula": "Cu2InGaTe2Se2", "space_group": "C2", "property": "refractive index and optical absorption", "method": {"name": "r²SCAN+rVV10 by independent particles, moved to HSE06's gap, without excitons, local fields, phonons or spin–orbit coupling", "program": "dft", "known_error": "In our tests on 54 crystals with direct gaps over 1.2 eV, it missed the refractive index measured below the gap by 3% on average, while Abbe numbers were about a quarter too high, and absorption near the edge was often only half the measured."}, "notes": ["The onsets share the error of HSE06's gap. In our tests on 80 compounds of Cu or Ag, HSE06 missed the measured gap by 0.35 eV on average, and was usually too narrow.", "The remaining notes are on the crystal's structure and ground state.", "The ground state's two gaps alone don't show whether spin–orbit coupling has inverted the bands.", "r²SCAN+rVV10 puts Cu's and Ag's filled d levels too high, so such a compound's gap is typically 0.6 to 1.1 eV too narrow, and can close.", "With spin–orbit coupling a gap in r²SCAN+rVV10 is usually too narrow, unless the bands are inverted, so it needn't be nearer the real one than the gap without."], "caution": "Some of these results are doubtful; see the notes after them.", "structure": {"cell": {"a": 8.336, "b": 11.744, "c": 5.893, "beta": 134.89}, "sites": [["Cu", "2a", 0, 0, 0], ["Cu", "2b", 0, 0.2748, 0.5], ["In", "2a", 0, 0.5055, 0], ["Ga", "2b", 0, 0.769, 0.5], ["Te", "4c", 0.2236, 0.1433, 0.9858], ["Se", "4c", 0.2354, 0.8826, 0.4725]], "relaxed_in": "r²SCAN+rVV10", "starting_structure": "a calculated one from the Materials Project"}, "values": {"refractive_index_at_long_wavelengths": 3.11, "electronic_permittivity": 9.7, "refractive_index_at_589_nm": 3.64, "refractive_index_at_589_nm_by_polarisation": {"along b": 3.62, "at 30° from c": 3.63, "at 15° from a": 3.68}, "birefringence_at_long_wavelengths": 0.066, "birefringence_at_589_nm": 0.056, "abbe_number": null, "onset_of_direct_absorption_at_1_per_μm_eV": 1.03, "onset_above_band_gap_eV": 0.05, "onset_of_direct_absorption_at_10_per_μm_eV": 2.12, "direct_absorption_at_589_nm_per_μm": 9.7, "efficiency_of_an_ideal_solar_cell_0.5_μm_thick_by_direct_absorption_percent": 29.5}, "ground_state": {"method": "r²SCAN+rVV10", "program": "dft", "energy_above_hull_meV_per_atom": 34, "magnetic_order": "none"}, "notes_on_the_results": {"notes": ["Every transition is moved up by 0.62 eV, which makes the least direct gap 0.98 eV, as in HSE06. That is also its band gap.", "The transition across r²SCAN+rVV10's least direct gap, at Γ, is allowed: its Kane energy 2|p|²/m is 2.27 eV, as a mean over polarisations. Another strong transition lies only 0.05 eV higher, and isn't counted.", "The polarisations' onsets lie close together: their spread, from where one reaches 1 per μm to where all do, is 0.07 eV.", "Up to 8 eV, the mean ε₂, smoothed, has peaks of 8.6 at 2.5 eV, 9.0 at 4.5 eV and 11 at 5.3 eV.", "Light of 589 nm lies above the direct gap, so the index there is the real part of a complex one, which we haven't tested and which can change fast with the wavelength. The mean index doesn't rise from 656 nm to 486, where it is 3.47 and 3.33, so it has no Abbe number.", "Sunlight (AM1.5G) offers 49.6 mA/cm² above the band gap of 0.98 eV, of which a film 500 nm thick on a mirror, with no reflection at its front, absorbs 46.7. With only the radiative loss of a perfect absorber with that gap, a film's efficiency would be 29.5%. That is as uncertain as the absorption near the edge.", "The shift exceeds the gap that it corrects, so the strength of the absorption near the edge is uncertain.", "Spin–orbit coupling, which is left out, narrows the least direct gap by 0.17 eV, and may move the onsets by as much. The absorption at 589 nm could then be much stronger."]}, "run_times": {"this_property": ["HSE06 single point with band energies (8 atoms, 75 k-points, bands at 2 k-points): 37 s on 16 vCPUs (AMD EPYC).", "HSE06 single point (8 atoms, 75 k-points): 62 s on 16 vCPUs (AMD EPYC).", "r²SCAN+rVV10 single point with independent-particle optics, 2 runs (8 atoms, 144 k-points): 73 s (1 k-point for the optics, 11 empty bands) and 14 min (38 empty bands) on 4 vCPUs (AMD EPYC).", "Together these used 89 vCPU-minutes."]}}